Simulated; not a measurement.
{"formula": "Ca2MnRh4As3", "space_group": "P-4m2", "property": "magnetic ground state among collinear orders", "method": {"name": "r²SCAN", "program": "dft", "known_error": "On metals of V to Ni other than oxides and halides in our tests, it told rightly whether a magnet has a net moment or is an antiferromagnet in 82 of 96, made strong magnets' net moments 14% too large on average, and gave moments to 13 of 22 that have no magnetic order. Its competing phases and elements may have used any of our builds. Put on one zero, their energies agreed within 0.13 meV per atom in nine of ten, but about one magnetic run in fifty ended in another state."}, "notes": ["The moments are spins alone, and a site's is that within a sphere whose radius is about 0.4 of its atom's shortest bond.", "Plain r²SCAN's moments in the antiferromagnetic metals that we tested were about right where the measured ones are large, but 1 to 2 μB too high where those are about 2 μB or less. Plain r²SCAN also gives moments, small or large, to many metals that have no magnetic order."], "caution": "Some of these results are doubtful; see the notes after them.", "values": {"magnetic_order": "antiferromagnetic", "kind_of_order_is_decided_in_this_method": true, "net_moment_μB_per_formula_unit": 0.0, "site_moments_μB": {"Mn": [3.7, -3.7]}, "list_of_orders": [{"order": "the ground state's order (spins opposed in all of the Mn–Mn pairs at 4.09 Å and all at 10.54 Å)", "energy_meV_per_magnetic_atom": -148}, {"order": "spins opposed in all of the Mn–Mn pairs at 4.09 Å and half at 10.54 Å", "energy_meV_per_magnetic_atom": -119}, {"order": "spins opposed in all of the Mn–Mn pairs at 4.09 Å and none at 10.54 Å", "energy_meV_per_magnetic_atom": -110}, {"order": "spins opposed in half of the Mn–Mn pairs at 4.09 Å and none at 10.54 Å", "energy_meV_per_magnetic_atom": -50}, {"order": "parallel spins", "energy_meV_per_magnetic_atom": 0}]}, "structure": {"cell": {"a": 4.133, "c": 10.304}, "sites": [["Ca", "2g", 0, 0.5, 0.2504], ["Mn", "1a", 0, 0, 0], ["Rh", "1c", 0.5, 0.5, 0.5], ["Rh", "1d", 0, 0, 0.5], ["Rh", "2g", 0, 0.5, 0.8669], ["As", "1b", 0.5, 0.5, 0], ["As", "2g", 0, 0.5, 0.6353]], "relaxed_in": "r²SCAN", "starting_structure": "a calculated one from the Alexandria database"}, "ground_state": {"method": "r²SCAN", "program": "dft", "energy_above_hull_meV_per_atom": 24}, "notes_on_the_results": {"notes": ["By their coarse meshes of k-points, the list's energies can be several meV off.", "Spins are opposed in all of the Mn–Mn pairs at 4.13 Å and in none at 5.84 Å. The spins form alternating (111) layers, 2.8 Å apart.", "This is the lowest state found from seven collinear starts. The list's distances and energies, per Mn, are from rougher runs with fewer k-points, on the structure relaxed from parallel spins. With the two compared states relaxed and with the full k-points, this state lies 194 meV per Mn below parallel spins. The list leaves out further states, from −36 up."]}}